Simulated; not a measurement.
{"formula": "C8H10O4", "space_group": "P-1", "property": "orbital make-up of the electronic states", "method": {"name": "r²SCAN+rVV10, with Löwdin's projections of the states", "program": "our DFT code", "known_error": "In our tests on 61 crystals, our DFT code and VASP agreed within 0.05 eV on a centre and 1 point on a share nine times in ten, but another choice of orbitals often changes a share by 10 to 60% of itself, and typically moves a centre by 0.1 eV, or by 0.3 for an early metal's d and 0.7 for a metal's p."}, "notes": ["Our DFT code projects the states on free atoms' orbitals, made orthogonal by Löwdin's method, and our own script averages over energy, so counts and shares are approximate.", "A shell's centre is the mean energy of the middle 80% of its filled states, over all its element's atoms, and its marks are the means around their 10% and 90% points. Its count includes its share of the bonds, so a formally empty shell has one too.", "What a shell has below the lowest energy that is counted, as in the 2s bands of N, O and F, is left out, so its count can be short.", "Energies are from the valence-band top, and states are counted down to −12 eV. A shell may have gaps between its marks, so its centre is a mean and needn't be a level. Weight in a distant band can pull a mark far out, and the centre too.", "The shares of the highest filled and the lowest empty state are means over any states that are degenerate with them. Those within 0.3 eV can differ, since a flatter band nearby can outweigh that state.", "The rest of the states lies in shells that aren't named, such as most elements' outer s, or in no orbital, as between the atoms.", "The remaining notes are on the crystal's structure and ground state.", "In a crystal of molecules, the gap in r²SCAN+rVV10 was typically 35 to 45% narrower than by G₀W₀ in our tests."], "structure": {"cell": {"a": 5.665, "b": 5.751, "c": 6.332, "alpha": 105.73, "beta": 104.33, "gamma": 92.73}, "sites": [["C", "2i", 0.0587, 0.2331, 0.2771], ["C", "2i", 0.1918, 0.0434, 0.3494], ["C", "2i", 0.3271, 0.6741, 0.8984], ["C", "2i", 0.4316, 0.0903, 0.4631], ["H", "2i", 0.0908, 0.8646, 0.3079], ["H", "2i", 0.2521, 0.5995, 1.0125], ["H", "2i", 0.3325, 0.5284, 0.7488], ["H", "2i", 0.5088, 0.7732, 0.9853], ["H", "2i", 0.4721, 0.7288, 0.4979], ["O", "2i", 0.1464, 0.4407, 0.3058], ["O", "2i", 0.1785, 0.8501, 0.8277]], "relaxed_in": "r²SCAN+rVV10", "starting_structure": "a measured one from the Crystallography Open Database"}, "values": {"filled_shells": {"C 2p": {"electrons_per_atom": 2.6, "centre_eV": -4.76, "lower_mark_eV": -8.4, "upper_mark_eV": -1.4}, "H 1s": {"electrons_per_atom": 0.7, "centre_eV": -5.05, "lower_mark_eV": -9.1, "upper_mark_eV": -2.3}, "O 2p": {"electrons_per_atom": 4.4, "centre_eV": -3.46, "lower_mark_eV": -7.2, "upper_mark_eV": -0.8}}, "shares_within_0.3_eV_of_the_valence_band_top_percent": {"C 2p": 82, "O 2p": 17, "H 1s": 1, "the rest": 1}, "shares_within_0.3_eV_of_the_conduction_band_bottom_percent": {"C 2p": 77, "O 2p": 20, "H 1s": 1, "the rest": 3}, "shares_of_the_highest_filled_state_percent": {"C 2p": 83, "O 2p": 16, "the rest": 1}, "shares_of_the_lowest_empty_state_percent": {"C 2p": 78, "O 2p": 19, "H 1s": 1, "the rest": 3}}, "ground_state": {"method": "r²SCAN+rVV10", "program": "our DFT code", "energy_above_hull_meV_per_atom": 231, "magnetic_order": "none"}, "notes_on_the_results": {"notes": ["The remaining notes are on the crystal's structure and ground state.", "Its volume ends 8% smaller than in the measured structure from which it began. The calculation leaves out thermal and zero-point expansion."]}, "run_times": {"this_property": ["Our DFT code, r²SCAN+rVV10 single point with density of states (22 atoms, 5×5×5 k-mesh, 10×10×10 k-mesh for the density of states): 34 s on 16 vCPUs (AMD EPYC)."]}}